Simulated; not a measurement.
{"formula": "NiIrSb6", "space_group": "C2/m", "property": "Bader charges", "method": {"name": "r²SCAN+rVV10, with Bader's analysis of the density", "program": "our DFT code", "known_error": "In our tests on over 100 crystals, our DFT code's and VASP's mean charges of an element differed by 0.01 e in the median, and by about 0.3 e at most, in perchlorates, where our DFT code's match a calculation with all the electrons."}, "notes": ["Sites are numbered by element in the order of the structure's list, and are given only where an element's atoms differ by 0.05 e or more.", "A Bader charge is not an oxidation state: in a salt it's usually smaller, and in an alloy it also counts how the atoms share the space.", "Our own script averages the atoms' charges, and gives any maximum of the density on a bond between two like atoms of a non-metal or metalloid to those atoms.", "Electrons between the atoms, as in an electride, count as an atom's unless the density has a maximum there.", "The values leave out spin–orbit coupling."], "structure": {"cell": {"a": 13.027, "b": 9.243, "c": 9.222, "beta": 134.91}, "sites": [["Ni", "4e", 0.25, 0.25, 0], ["Ir", "4f", 0.25, 0.25, 0.5], ["Sb", "4i", 0.1586, 0, 0.5072], ["Sb", "4i", 0.1636, 0, 0.8229], ["Sb", "8j", 0.0045, 0.3443, 0.6662], ["Sb", "8j", 0.156, 0.1618, 0.1519]], "relaxed_in": "r²SCAN+rVV10", "starting_structure": "a calculated one from the Alexandria database"}, "values": {"mean_charges_e": {"Ni": -0.24, "Ir": -0.89, "Sb": 0.19}, "charges_of_unlike_sites_e": {"Sb1": 0.29, "Sb2": 0.08, "Sb3": 0.18, "Sb4": 0.19}, "mean_basin_volumes_Å3": {"Ni": 14.1, "Ir": 22.6, "Sb": 26.5}}, "ground_state": {"method": "r²SCAN+rVV10", "program": "our DFT code", "energy_above_hull_meV_per_atom": 36, "magnetic_order": "none"}, "run_times": {"this_property": ["Our DFT code, r²SCAN+rVV10 single point with Bader charges (16 atoms, 252 k-points): 70 s on 16 vCPUs (Intel Xeon)."]}}